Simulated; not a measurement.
{"formula": "Ba2Ag7Zn", "space_group": "P-4m2", "property": "relaxed structure and formation energy", "method": {"name": "r²SCAN", "program": "dft", "known_error": "On alloys and other crystals with few anions or none in our tests, it missed measured formation enthalpies by 0.05 eV per atom and volumes by 1.5% on average. Its competing phases and elements may have used any of our builds. Put on one zero, their energies agreed within 0.13 meV per atom in nine of ten, but about one magnetic run in fifty ended in another state."}, "notes": ["A learned potential took the relaxation's first steps, and DFT finished it. No distortion of lower symmetry was looked for, except any that an order of spins or orbitals brings, so the crystal may be unstable against one.", "The hull is built from a list of measured and predicted phases of these elements, in the same method. Most of those were relaxed by a learned potential and then loosely by DFT, which in a few left the potential's cell as it was.", "In our tests the cohesive energies of 22 transition metals missed by 0.4 eV per atom on average, and a compound carries its elements' errors in proportion.", "The states at the Fermi level are averaged over about 0.1 eV.", "A label such as Ag1 counts that element's sites, in the structure's order.", "The formation energy is relative to bcc Ba, fcc Ag and hcp Zn.", "Our list of phases has no other structure of this formula, so none was compared."], "values": {"formation_energy_eV_per_atom": -0.156, "energy_above_hull_meV_per_atom": 51, "cohesive_energy_eV_per_atom": 2.72, "band_gap_eV": 0.0, "states_at_fermi_level_per_eV_per_atom": 0.35, "unenhanced_sommerfeld_coefficient_mJ_per_K2_per_mol_of_atoms": 0.83, "density_g_per_cm3": 7.36, "volume_Å3_per_atom": 24.72, "magnetic_order": "none", "dimensions_of_bonding": 3, "is_polar": false, "nearest_neighbours_Å": {"Ag–Ag": 2.71, "Ag–Zn": 2.71, "Ba–Ag": 3.61}, "neighbours": {"Ba": "14 Ag (8 at 3.61, 2 at 3.62 and 4 at 3.67 Å) and 2 Zn at 3.62 Å", "Ag1 and Ag2": "8 Ag (4 at 2.78 and 4 at 3.37 Å) and 4 Ba at 3.61 Å [distorted cuboctahedron]", "Ag3": "4 Ag at 2.71 Å, 4 Zn at 3.37 Å and 4 Ba at 3.62 Å", "Ag4": "3 Ag (2 at 2.71 and 1 at 2.73 Å), 2 Zn at 2.71 Å and 4 Ba at 3.67 Å", "Ag5": "5 Ag (1 at 2.73 and 4 at 2.78 Å) and 4 Ba at 3.61 Å", "Zn": "4 Ag at 2.71 Å and 4 Ba at 3.62 Å [4 more Ag at 3.37 Å]"}, "lowest_mixture_of_other_formulas": [{"formula": "BaAg5", "space_group": "P6/mmm", "share_of_atoms": 0.5, "formation_energy_eV_per_atom": -0.164, "structure_is_from": "the Materials Project"}, {"formula": "BaAg3Zn2", "space_group": "Cmcm", "share_of_atoms": 0.3, "formation_energy_eV_per_atom": -0.225, "structure_is_from": "OQMD"}, {"formula": "BaAg2", "space_group": "P6/mmm", "share_of_atoms": 0.2, "formation_energy_eV_per_atom": -0.291, "structure_is_from": "the Materials Project"}], "energy_above_that_mixture_meV_per_atom": 51}, "structure": {"cell": {"a": 4.773, "c": 10.851}, "sites": [["Ba", "2g", 0, 0.5, 0.2494], ["Ag", "1a", 0, 0, 0], ["Ag", "1b", 0.5, 0.5, 0], ["Ag", "1c", 0.5, 0.5, 0.5], ["Ag", "2g", 0, 0.5, 0.6175], ["Ag", "2g", 0, 0.5, 0.8691], ["Zn", "1d", 0, 0, 0.5]], "relaxed_in": "r²SCAN", "before_relaxation": {"source": "a calculated one from the Alexandria database", "space_group": "P-4m2", "cell": {"a": 4.821, "c": 11.001}, "sites": [["Ba", "2g", 0, 0.5, 0.249], ["Ag", "1a", 0, 0, 0], ["Ag", "1b", 0.5, 0.5, 0], ["Ag", "1c", 0.5, 0.5, 0.5], ["Ag", "2g", 0, 0.5, 0.6184], ["Ag", "2g", 0, 0.5, 0.8685], ["Zn", "1d", 0, 0, 0.5]]}}, "notes_on_the_results": {"notes": ["The BaAg₂ in the mixture lies 7 meV per atom below a measured form, which is in space group Imma (COD 2009180).", "No lower state came from starting with parallel spins."]}, "run_times": {"relaxation_and_ground_state": ["The learned potential PET-MAD, first guess at the structure, which DFT may not use (10 atoms): 11 s on 4 vCPUs (AMD EPYC).", "r²SCAN single point, 5 runs (10 atoms): from 22 s (128 k-points, light settings) to 48 s (384 k-points) on 4 vCPUs (Intel Xeon), summing to 2.7 min.", "r²SCAN relaxation (10 atoms, 144 k-points, 5 steps): 58 s on 4 vCPUs (Intel Xeon).", "r²SCAN single point with band energies (10 atoms, 192 k-points, bands at 101 k-points): 10 s on 16 vCPUs (AMD EPYC).", "Together these used 18 vCPU-minutes."]}}